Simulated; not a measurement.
{"step": "Ti(CH3CH(CH3)OH)(CH3CH(CH3)O)(NH)* → Ti(CH3CH(CH3)O)(NH)* + CH3CH(CH3)OH*", "face": "TiN(100)", "about": "Part of a network of reactions for the thermal atomic layer deposition of TiN on itself. The slab was cut from the crystal at rev-vdW-DF2's lattice (a = 4.230 Å), and is 6.4 Å thick, with its lowest 50% of atoms held and N and Ti outermost. In rev-vdW-DF2 it had the lowest surface energy of 6 endings with the film's own formula, of 6 low-index faces that aren't polar, each in its smallest cell. In rev-vdW-DF2's tests of this slab with Cl, CO and an adatom, a finer k-mesh than the energies' moved an energy of adsorption by up to 0.03 eV (1.4%), a wider cell (where the site was the same) by 0.010 eV (0.5%), and more held layers by 0.12 eV (6.2%), where the percentages are of those energies' mean size. Its low work function can bring the program's warning of density in the vacuum, but 7.5 Å more vacuum moved the energies of NH₃, NH₂ and Br by under 0.001 eV (0.1% of their binding). Vibrations are taken on a rigid slab, so by the reduced mass the stretch of a bond to one of its N, other than H's, can be a quarter or more too low.", "method": "Plane-wave PAW DFT in our DFT code. rev-vdW-DF2 made the structures and vibrations, from starts that learned potentials proposed, and r²SCAN+rVV10, optB88-vdW and RPBE are single points on those structures. optB88-vdW is close kin to rev-vdW-DF2, so their agreement shows little, and RPBE has no dispersion, so it binds large fragments too weakly. A star marks what is adsorbed. Each fragment is alone in its cell on a clean face, where a film that grows is crowded and rough. Energies are electronic, with no zero-point energy unless they say so. The slab is Ti60N60, with its lowest 60 atoms held, in a cell of 1.34 nm² by 25 Å, with a dipole correction. Its k-mesh is 2×2 shifted for structures and 2×2 shifted for energies, which are extrapolated from a Gaussian smearing of 0.2 eV. Each energy had a search for lower electronic states. rev-vdW-DF2's also tested for a magnet, and the other methods have spin only where it found one. Wavenumbers are with the slab held still, so by the reduced mass the stretch of a bond to one of its atoms is too low, by up to about half where that atom is much the lighter. Reactants and products are each at their lowest found, and apart, from runs that aren't among those timed here. Atoms count as bonded within 1.22 times the sum of their covalent radii plus 0.1 Å, and hollows of different stacking aren't told apart.", "search": "The learned potential PET-MAD began 18 scans and 40 guesses with the bonds half made, and refined the lowest, which it also tried at 24 other places. Another learned potential climbed from 32 copies of the lowest tops. DFT tried 4 of the lowest paths, and a lower one may exist. Moves between sites and conformers are taken to be faster than the step. One calculator jumped between all these structures, which is the likely cause of any warning on its trajectory's energy.", "known_errors": ["Against 15 barriers of small molecules on Ru, Rh, Ir and NiAl, derived from measurements (three are those of functionals that match molecular beams, one of them RPBE), the mean absolute error was 0.41 eV (46% of the mean size) in rev-vdW-DF2, 0.50 (55%) in r²SCAN+rVV10, 0.35 (39%) in optB88-vdW and 0.16 (18%) in RPBE. On average rev-vdW-DF2 put the 7 from the gas 0.56 eV (77%) too low, the 5 splittings on the surface 0.29 eV (31%) too low and the 3 recombinations 0.28 eV (22%) too high. In rev-vdW-DF2, 29 differences between them of over 0.2 eV (0.87 on average) were 58% off, and 86% had the right sign. So rev-vdW-DF2 missed our pass mark (0.2 eV and 25%, with differences under 50% off and 85% right in sign). RPBE met it. Trends between faces are barely tested. No measured case had a halogen, a precursor or a large ligand, or was on Mo or a silicide.", "In all 26 whole reactions that were checked against tabulated enthalpies (of metal halides, carbonyls and RuO₄), all four methods put the way from the gaseous precursor to the film too far uphill, by a mean 1.6 to 1.9 eV a molecule (47% to 57% of the mean size). Their spread doesn't show this error, and how it's shared among the steps is unknown.", "A random 162 steps were searched again on PET-MAD alone, about three times as hard and from another seed. In rev-vdW-DF2 its top was over 0.1 eV lower (about 14% of a typical barrier) in 24, and that much higher in 11. Only 10 of the lower ones were converged saddles that lead to the products, and those were at most 0.5 eV lower.", "As a test of the program alone, VASP made r²SCAN+rVV10 single points on the same structures for 1099 steps of smaller fragments without spin. Its barriers differed from our DFT code's by a mean 0.004 eV (0.6% of their mean size), and by at most 0.03."], "outcome": "The top is a saddle that was converged on DFT's forces, with a negative curvature along its mode. DFT relaxations from its two sides gave the structures before and after it. Those could stop at 0.05 eV/Å, so either may be a shelf and no true minimum.", "top_above_the_reactants_eV": {"rev-vdW-DF2": 0.28, "r²SCAN+rVV10": 0.27, "optB88-vdW": 0.27, "RPBE": 0.37, "range": "0.10 eV, 34% of their mean size (0.01 eV without RPBE)"}, "reaction_energy_eV": {"rev-vdW-DF2": 0.21, "r²SCAN+rVV10": 0.2, "optB88-vdW": 0.22, "RPBE": 0.19, "range": "0.03 eV, 15% of their mean size (0.02 eV without RPBE)", "signs": "agree"}, "rates": {"about": "By transition-state theory, at kT/h over the highest in free energy of the top and the two sides, with no tunnelling, diffusion or count of equivalent paths. Where two fragments meet, a constant is per site, and is to be multiplied by both coverages. The adsorbate's atoms vibrate harmonically on a rigid slab, with imaginary modes and those under 50 cm⁻¹ raised to that, which understates the entropy of what is loosely bound.", "°C": [200, 300, 400], "forward": {"rev-vdW-DF2_zero_point_change_to_the_top_eV": -0.02, "rev-vdW-DF2_prefactor_over_the_top_at_300_°C_per_s": "2.2e+12", "log10_rate_constant_per_s": {"rev-vdW-DF2": [9.5, 10.0, 10.3], "r²SCAN+rVV10": [9.6, 10.1, 10.4], "optB88-vdW": [9.6, 10.1, 10.4], "RPBE": [8.6, 9.2, 9.7], "range": [1.0, 0.9, 0.7], "range_without_RPBE": [0.1, 0.1, 0.1]}}, "backward": {"rev-vdW-DF2_zero_point_change_to_the_top_eV": -0.02, "rev-vdW-DF2_prefactor_over_the_top_at_300_°C_per_s": "1.2e+12", "log10_rate_constant_per_s": {"rev-vdW-DF2": [11.5, 11.6, 11.7], "r²SCAN+rVV10": [11.5, 11.6, 11.7], "optB88-vdW": [11.7, 11.8, 11.8], "RPBE": [10.4, 10.7, 10.9], "range": [1.3, 1.1, 0.9], "range_without_RPBE": [0.2, 0.2, 0.1]}}}, "in_rev-vdW-DF2": {"apart": {"Ti(CH3CH(CH3)OH)(CH3CH(CH3)O)(NH)*": "Ti to 1 N and 4 Ti; O to 1 Ti; N to 1 Ti", "Ti(CH3CH(CH3)O)(NH)*": "Ti to 1 N and 4 Ti; O to 1 Ti; N to 1 Ti", "CH3CH(CH3)OH*": "O to 1 Ti"}, "along_the_path": {"before": {"eV_against_the_top_on_the_structures_mesh": -0.16, "parting_Ti1–O12_Å": 2.48, "bonded": "Ti to 1 N and 4 Ti; O to 1 Ti (×2); N to 1 Ti"}, "top": {"eV_against_the_top_on_the_structures_mesh": 0.0, "parting_Ti1–O12_Å": 3.34, "bonded": "Ti to 1 N and 4 Ti; O to 1 Ti; N to 1 Ti"}, "after": {"eV_against_the_top_on_the_structures_mesh": -0.33, "parting_Ti1–O12_Å": 4.3, "bonded": "Ti to 1 N and 4 Ti; O to 1 Ti (×2); N to 1 Ti"}}, "at_the_top": {"bonds_to_the_slab_Å": {"Ti1–N(s)": [1.88], "Ti1–Ti(s)": [2.85, 2.89, 2.9, 3.02], "O24–Ti(s)": [2.2], "N25–Ti(s)": [2.12]}, "own_bonds_Å": {"C2–C6": 1.52, "C6–C8": 1.52, "C6–O12": 1.44, "C14–C18": 1.52, "C18–C20": 1.52, "Ti1–O24": 1.95, "C18–O24": 1.42, "Ti1–N25": 1.88}, "bader_charge_e": -0.44, "bader_charges_e": {"Ti1": 1.42, "C2": 0.02, "C6": 0.49, "C8": 0.0, "O12": -1.14, "C14": 0.01, "C18": 0.54, "C20": 0.02, "O24": -1.2, "N25": -1.41}, "work_function_eV": {"clean": 3.18, "with_it": 2.79}, "d_band_centre_of_the_bonded_atoms_when_clean_eV": 0.79, "largest_move_of_a_slab_atom_Å": 0.24, "wavenumbers_cm-1": "31i 29 38 47 60 68 77 111 118 142 152 184 190 203 229 239 268 285 305 317 364 371 413 426 462 484 486 523 593 683 765 802 827 889 905 910 915 926 959 1086 1109 1116 1124 1145 1146 1277 1292 1301 1322 1334 1345 1352 1356 1363 1423 1428 1429 1433 1437 1443 1450 1456 2804 2908 2922 2922 2932 2933 2988 2989 2998 3001 3002 3004 3008 3008 3033 3424", "structure_Å": "Ti1 0.00 0.00 1.87; C2 2.86 -3.73 4.11; H3 1.85 -3.88 4.52; H4 3.56 -3.68 4.95; H5 3.12 -4.60 3.49; C6 2.91 -2.46 3.27; H7 3.93 -2.34 2.85; C8 2.55 -1.21 4.06; H9 2.60 -0.32 3.41; H10 1.54 -1.29 4.48; H11 3.25 -1.06 4.90; O12 2.07 -2.61 2.11; H13 1.10 -2.45 2.32; C14 0.11 2.50 4.24; H15 0.47 1.62 4.81; H16 0.09 3.36 4.93; H17 -0.92 2.31 3.90; C18 1.02 2.77 3.05; H19 0.63 3.67 2.51; C20 2.46 3.05 3.47; H21 3.08 3.25 2.58; H22 2.88 2.18 4.00; H23 2.51 3.93 4.13; O24 0.97 1.67 2.15; N25 -0.76 -1.69 2.16; H26 -1.30 -2.32 2.75; Ti(s) -1.06 -1.94 0.07; Ti(s) 1.97 -1.22 -0.07; Ti(s) -1.85 1.08 -0.09; Ti(s) 1.20 1.82 -0.03; N(s) 0.06 -0.06 -0.01"}}, "notes": ["Whatever has over nine atoms other than H is in a wider cell than the rest. Each energy is taken against its own cell's clean slab."], "notes_on_the_results": {"doubts": ["The minimum just after the top lies 0.26 eV below the products apart, so the way back from there is that much higher."]}, "run_times": ["a search for a fragment's poses with the learned potential PET-MAD (146 atoms): 987 s on 16 vCPUs (AMD EPYC).", "a search for a step's saddles with the learned potential PET-MAD (146 atoms): 2,272 s on 16 vCPUs (Intel Xeon).", "rev-vdW-DF2 search for a saddle and its ends in our DFT code, with the learned potential PET-MAD choosing the steps, 4 runs (146 atoms): 1,004 to 1,977 s each on 16 vCPUs (AMD EPYC, Intel Xeon).", "rev-vdW-DF2 relaxation of a slab in our DFT code (120 atoms): 53 s on 16 vCPUs (AMD EPYC).", "rev-vdW-DF2 single point on a slab in our DFT code, with a search for lower electronic states, 3 runs (120 to 146 atoms): 85 to 949 s each on 16 vCPUs (AMD EPYC, Intel Xeon).", "r²SCAN+rVV10 single point on a slab in our DFT code, with a search for lower electronic states, 2 runs (120 to 146 atoms): 297 to 357 s each on 16 vCPUs (Intel Xeon).", "optB88-vdW single point on a slab in our DFT code, with a search for lower electronic states, 2 runs (120 to 146 atoms): 63 to 68 s each on 16 vCPUs (AMD EPYC).", "RPBE single point on a slab in our DFT code, with a search for lower electronic states, 2 runs (120 to 146 atoms): 45 s each on 16 vCPUs (AMD EPYC, Intel Xeon).", "searches for saddles and their ends with a learned potential, and not DFT (146 atoms): 36 s on one shared H100.", "rev-vdW-DF2 force constants of an adsorbate by finite differences in our DFT code, 5 runs (146 atoms): 714 to 2,046 s each on 16 vCPUs (AMD EPYC, Intel Xeon)."]}